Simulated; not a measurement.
{"material": "Sb on CdSe(000-1)", "family": "semiconductors under one contact", "design": {"semiconductor": "CdSe", "face": "(000-1)", "contact": "Sb"}, "name": "Sb on CdSe(000-1)", "semiconductor": "CdSe", "semiconductor_face": "(000-1)", "contact": "Sb", "contact_structure": "arsenic type", "contact_space_group": "R-3m", "spin": "none, so any magnetic order is left out", "terminating_element": null, "segregated_element": null, "method": "Periodic cells of alternating semiconductor and contact, each with two interfaces and its own orientation of the contact, which takes the strain. The learned potential PET-MAD chose each cell's endings and arrangement. Our DFT code then relaxed all but the semiconductor's middle in r²SCAN (PAW, 480 eV). A barrier joins r²SCAN's Fermi level to the bulk's HSE06 band edges through the electrostatic potential in that middle, with spin–orbit coupling in the valence edge. It is the named face's, and the interface energy is the mean of that face's and the opposite one's. The interface energy is against the bulk semiconductor and the strained contact, whose strain energy is the learned potential's, at the chemical potentials given, which are in the middle of any range that is left free, and against the pure element for any added atoms. That with no reservoir has each cell at the potentials that favour it least, of those that the two crystals allow. A relaxation has settled once its forces are under 0.12 eV/Å and the next step promises under 0.03 eV, or once they are under 0.35 eV/Å and two steps have gained under 0.03 eV.", "check_against_measurements": {"summary": "The calculated electron barriers were compared with 84 published values, for cleanly laid metals and a few silicides on 16 semiconductors, and their difference between two semiconductors under one contact was 0.42 eV off (root mean square), or 0.38 eV without two partly finished cases. Diamond, SiC, GaN and ZnO were then set aside, as their barriers had been 0.6 to 1.2 eV off in separate checks of changing the contact, and on the other eleven it was 0.30 eV off, against 0.58 eV for predicting none, with barriers that were 0.16 eV too low on average, and nearly 0.4 eV on ZnS, ZnTe and CdTe. The difference between two contacts on one III–V crystal was worse than predicting none, and so was that between two nitrides or other such compounds on Si or Ge. On Ge, counting a later comparison, six of the seven contacts that were calculated under 0.35 eV measure 0.49 to 0.60. The ordered alloys, InAs, GaSb, AlSb, AlP, BP, BAs, BeTe, CdSe, the polar faces of CdS, compound contacts on any of these but Si and Ge, hole barriers, interface energies and the effect of changing the face are unchecked.", "properties": {"electron barrier": {"bar": "missed, with an error in a change of 0.42 eV, against a bar of 0.40 and 1.50 for predicting no change, once two partly finished cases are counted", "least_change_taken_as_resolved": "0.45 eV"}}, "failed": {"a barrier's change between two contacts on one III–V crystal": "an error in a change of 0.22 eV, against a bar of 0.40 and 0.17 for predicting no change", "a barrier's change between two nitrides or other such compounds on Si or Ge": "an error in a change of 0.36 eV, against a bar of 0.40 and 0.26 for predicting no change"}}, "notes": ["with one cell, the barrier is that of the arrangement found, and another search could give a different one", "on this polar face the barrier is rough, as the potential's slope in the semiconductor's middle is followed in a straight line to the face", "every interface is clean and at 0 K; the search lets the outer 3 to 4 Å of each crystal mix, which for a reactive metal can take up most or all of the contact, as that may be only 11 Å thick", "the search is short and can miss the lowest arrangement, and the barriers have no image lowering or band bending", "the k-mesh is shifted to leave out the zone's centre, so states at a band's very edge aren't sampled; a negative barrier means that the Fermi level lies in the band, and its size is rough", "VASP supplied the band edges' small steps from the k-mesh to the true extrema, and the spin–orbit shift", "the search could add or remove outer atoms, so the element that meets the contact needn't be the one that usually ends this face"], "electron_barrier_eV": 0.91, "hole_barrier_eV": 0.51, "hse06_band_gap_eV": 1.41, "interface_energy_J_per_m2": 0.33, "interface_energy_with_no_reservoir_J_per_m2": 0.33, "values_are": "means over the cells", "cells_without_a_result": 0, "barrier_standard_error_eV": 0.14, "barrier_standard_error_is": "from the 0.14 eV by which such a contact's cells usually scatter", "chemical_potentials_against_the_elements_eV": {"Cd": -0.76, "Se": -0.76, "Sb": 0.0}, "cells": [{"contact_face": "(0001)", "contact_strains_percent": [0.1, 0.1], "area_angstrom2": 49.1, "formula": "Cd24Sb24Se24", "electron_barrier_eV": 0.91, "hole_barrier_eV": 0.51, "interface_energy_J_per_m2": 0.33, "rough_electron_barrier_at_the_opposite_face_eV": -0.55, "k_mesh": [4, 4, 1], "largest_force_eV_per_angstrom": 0.106, "relaxation_settled": true, "thickest_mixed_layer_angstrom": 0.0, "contact_atoms": 24, "contact_atoms_over_3.6_angstrom_from_the_semiconductors": 18, "structure_from_the_learned_potential": {"lattice_angstrom": [[6.519, 3.764, 0.0], [-6.519, 3.764, 0.0], [-0.035, 2.458, 44.064]], "species": ["Sb", "Sb", "Sb", "Sb", "Sb", "Sb", "Cd", "Cd", "Cd", "Se", "Se", "Se", "Cd", "Cd", "Cd", "Se", "Se", "Se", "Cd", "Cd", "Cd", "Se", "Se", "Se", "Cd", "Cd", "Cd", "Se", "Se", "Se", "Cd", "Cd", "Cd", "Se", "Se", "Se", "Cd", "Cd", "Cd", "Se", "Se", "Se", "Cd", "Cd", "Cd", "Se", "Se", "Se", "Cd", "Cd", "Cd", "Se", "Se", "Se", "Sb", "Sb", "Sb", "Sb", "Sb", "Sb", "Sb", "Sb", "Sb", "Sb", "Sb", "Sb", "Sb", "Sb", "Sb", "Sb", "Sb", "Sb"], "cartesian_positions_angstrom": [[-2.16, 3.772, -17.208], [0.013, 7.536, -17.208], [2.186, 3.771, -17.208], [0.011, 5.025, -15.723], [4.357, 5.025, -15.723], [-4.335, 5.025, -15.722], [4.35, 5.028, -12.817], [-4.342, 5.028, -12.816], [0.004, 5.028, -12.817], [-2.168, 3.774, -11.975], [2.178, 3.773, -11.974], [0.004, 7.537, -11.974], [2.175, 3.767, -9.259], [0.002, 0.003, -9.259], [-2.171, 3.767, -9.259], [2.174, 1.258, -8.444], [-2.172, 1.258, -8.444], [0.001, 5.022, -8.444], [2.173, 1.255, -5.757], [-2.173, 1.255, -5.757], [0.0, 5.018, -5.757], [-2.173, 3.764, -4.877], [0.0, 0.0, -4.877], [2.173, 3.764, -4.877], [-2.173, 3.764, -2.212], [0.0, 0.0, -2.212], [2.173, 3.764, -2.212], [2.173, 1.255, -1.332], [-2.173, 1.255, -1.332], [0.0, 5.018, -1.332], [2.173, 1.255, 1.332], [-2.173, 1.255, 1.332], [0.0, 5.018, 1.332], [-2.173, 3.764, 2.212], [0.0, 0.0, 2.212], [2.173, 3.764, 2.212], [-2.173, 3.764, 4.877], [0.0, 0.0, 4.877], [2.173, 3.764, 4.877], [2.173, 1.255, 5.757], [-2.173, 1.255, 5.757], [0.0, 5.018, 5.757], [2.177, 1.254, 8.427], [-2.169, 1.254, 8.427], [0.004, 5.018, 8.427], [-2.17, 3.763, 9.294], [6.522, 3.763, 9.294], [2.176, 3.764, 9.294], [-2.177, 3.76, 11.968], [2.169, 3.761, 11.969], [6.516, 3.761, 11.969], [-0.004, 5.016, 12.945], [4.342, 5.016, 12.945], [2.169, 1.253, 12.946], [-0.026, 2.467, 15.229], [-2.197, 6.229, 15.229], [2.145, 6.228, 15.229], [-2.197, 3.723, 16.732], [2.152, 3.723, 16.733], [-0.022, 7.49, 16.733], [-4.369, 4.974, 19.12], [4.323, 4.975, 19.12], [-0.023, 4.975, 19.119], [2.151, 6.23, 20.63], [-2.195, 6.23, 20.63], [-0.022, 2.466, 20.63], [2.152, 3.722, 23.063], [-2.194, 3.722, 23.063], [-0.021, 7.486, 23.063], [-4.368, 4.976, 24.572], [4.324, 4.976, 24.572], [-0.022, 4.976, 24.571]]}, "structure_relaxed_in_r2scan": {"lattice_angstrom": [[6.519, 3.764, 0.0], [-6.519, 3.764, 0.0], [-0.03, 2.504, 43.943]], "species": ["Sb", "Sb", "Sb", "Sb", "Sb", "Sb", "Cd", "Cd", "Cd", "Se", "Se", "Se", "Cd", "Cd", "Cd", "Se", "Se", "Se", "Cd", "Cd", "Cd", "Se", "Se", "Se", "Cd", "Cd", "Cd", "Se", "Se", "Se", "Cd", "Cd", "Cd", "Se", "Se", "Se", "Cd", "Cd", "Cd", "Se", "Se", "Se", "Cd", "Cd", "Cd", "Se", "Se", "Se", "Cd", "Cd", "Cd", "Se", "Se", "Se", "Sb", "Sb", "Sb", "Sb", "Sb", "Sb", "Sb", "Sb", "Sb", "Sb", "Sb", "Sb", "Sb", "Sb", "Sb", "Sb", "Sb", "Sb"], "cartesian_positions_angstrom": [[-2.162, 3.796, -17.187], [0.011, 7.56, -17.187], [2.184, 3.796, -17.187], [0.011, 5.038, -15.731], [4.357, 5.037, -15.731], [-4.335, 5.037, -15.731], [4.352, 5.024, -12.845], [-4.34, 5.024, -12.845], [0.006, 5.024, -12.845], [-2.167, 3.768, -11.968], [2.179, 3.768, -11.968], [0.006, 7.531, -11.968], [2.175, 3.768, -9.288], [0.002, 0.004, -9.288], [-2.171, 3.768, -9.288], [2.175, 1.26, -8.431], [-2.171, 1.26, -8.431], [0.002, 5.024, -8.431], [2.173, 1.255, -5.757], [-2.173, 1.255, -5.757], [0.0, 5.018, -5.757], [-2.173, 3.764, -4.877], [0.0, 0.0, -4.877], [2.173, 3.764, -4.877], [-2.173, 3.764, -2.212], [0.0, 0.0, -2.212], [2.173, 3.764, -2.212], [2.173, 1.255, -1.332], [-2.173, 1.255, -1.332], [0.0, 5.018, -1.332], [2.173, 1.255, 1.332], [-2.173, 1.255, 1.332], [0.0, 5.018, 1.332], [-2.173, 3.764, 2.212], [0.0, 0.0, 2.212], [2.173, 3.764, 2.212], [-2.173, 3.764, 4.877], [0.0, 0.0, 4.877], [2.173, 3.764, 4.877], [2.173, 1.255, 5.757], [-2.173, 1.255, 5.757], [0.0, 5.018, 5.757], [2.174, 1.248, 8.444], [-2.173, 1.248, 8.444], [0.0, 5.012, 8.444], [-2.173, 3.756, 9.287], [6.519, 3.756, 9.287], [2.173, 3.756, 9.287], [-2.182, 3.72, 11.968], [2.164, 3.72, 11.968], [6.51, 3.721, 11.968], [-0.009, 4.97, 12.899], [4.337, 4.97, 12.9], [2.164, 1.207, 12.9], [-0.016, 2.483, 15.268], [-2.187, 6.244, 15.268], [2.155, 6.243, 15.268], [-2.191, 3.725, 16.781], [2.159, 3.725, 16.782], [-0.016, 7.492, 16.781], [-4.366, 4.99, 19.178], [4.326, 4.99, 19.178], [-0.02, 4.99, 19.176], [2.154, 6.238, 20.698], [-2.192, 6.238, 20.698], [-0.019, 2.475, 20.698], [2.152, 3.762, 23.0], [-2.194, 3.762, 23.0], [-0.021, 7.526, 23.0], [-4.366, 5.001, 24.518], [4.326, 5.001, 24.518], [-0.02, 5.001, 24.517]]}}], "notes_on_the_results": {"notes": ["the calculated gap is 0.2 to 0.4 eV narrower than the measured one"]}, "run_times": ["structure search with the learned potential PET-MAD (72 atoms): 365 s on 16 vCPUs (AMD EPYC).", "r²SCAN relaxation in our DFT code (72 atoms): 55 s on 16 vCPUs (AMD EPYC).", "r²SCAN single point in our DFT code (72 atoms): 233 s on 16 vCPUs (AMD EPYC)."]}